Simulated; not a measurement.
{"formula": "Mg2V2O7", "space_group": "C2/c", "property": "Seebeck coefficient against doping and temperature", "of": {"carriers": "holes"}, "method": {"name": "Boltzmann equation at a constant relaxation time, on HSE06's bands with spin–orbit coupling, as our own script fitted them to its levels and r²SCAN's", "program": "The DFT code and BoltzTraP2 26.3.1", "known_error": "In our only tests with gaps over 1 eV in r²SCAN, on three oxides and TiCoSb, whose gaps reach 2.2 eV, it fell short of all 14 measured coefficients, typically by a third. Our checks add no k-points between the lines that a note describes, so a value can occasionally be off by several times what they show, above all where many bands cross near an edge, as in a supercell."}, "notes": ["Each mass is that of one parabolic band with as many holes and the same conductivity or Seebeck coefficient.", "The values without an axis are for grains of all orientations side by side. In so low a symmetry the axes are the conductivity's principal ones, which are found anew at each doping and temperature.", "While one sign of carrier conducts, the coefficient depends on how the relaxation time changes with energy, and not on its length. The second set of values has scattering in proportion to the density of states, which in doped crystals missed measurements by more, nearly always falling short, and sometimes had the wrong sign.", "Doping only moves the Fermi level in the static crystal's bands, which is crude at 10²¹ per cm³. Phonon drag and polarons are left out, and whether the crystal can be so doped or so heated isn't calculated.", "The remaining notes are on the crystal's structure and ground state.", "In our tests on thirteen oxides of pentavalent V, the gap in r²SCAN was from 13% narrower than the measured one to 30% wider, and more often wider."], "caution": "Some of these results are doubtful; see the notes after them.", "structure": {"cell": {"a": 7.51, "b": 8.291, "c": 10.124, "beta": 111.64}, "sites": [["Mg", "8f", 0.1764, 0.0742, 0.4792], ["V", "8f", 0.2413, 0.2609, 0.7926], ["O", "4e", 0, 0.6781, 0.25], ["O", "8f", 0.1112, 0.094, 0.1042], ["O", "8f", 0.2203, 0.2638, 0.3628], ["O", "8f", 0.2221, 0.4105, 0.1177]], "relaxed_in": "r²SCAN", "starting_structure": "a guess, made by putting other elements into another crystal's structure, and relaxing or resizing it with learned potentials"}, "values": {"net_doping_per_cm3": [1e+18, 1e+19, 1e+20, 1e+21], "seebeck_coefficient_microvolt_per_K": {"300 K": [747, 549, 352, 165], "600 K": [822, 624, 426, 230], "900 K": [864, 666, 467, 270]}, "seebeck_coefficient_with_scattering_by_density_of_states_microvolt_per_K": {"300 K": [688, 490, 294, 114], "600 K": [779, 580, 382, 190], "900 K": [832, 634, 436, 241]}, "seebeck_coefficient_by_axis_microvolt_per_K": {"best conducting": {"300 K": [744, 546, 349, 160], "600 K": [815, 616, 418, 222], "900 K": [855, 657, 459, 262]}, "second": {"300 K": [732, 534, 337, 150], "600 K": [null, null, null, null], "900 K": [null, null, null, null]}, "third": {"300 K": [null, null, null, null], "600 K": [809, 610, 411, 211], "900 K": [842, 644, 445, 248]}}, "conductivity_over_relaxation_time_1e18_per_ohm_m_s": {"300 K": [0.0035, 0.035, 0.35, 3.2], "600 K": [0.0024, 0.024, 0.24, 2.3], "900 K": [0.0018, 0.018, 0.18, 1.8]}, "conductivity_over_relaxation_time_by_axis_1e18_per_ohm_m_s": {"best conducting": {"300 K": [0.0055, 0.055, 0.54, 4.9], "600 K": [0.0036, 0.036, 0.36, 3.3], "900 K": [0.0026, 0.026, 0.26, 2.5]}, "second": {"300 K": [0.003, 0.03, 0.29, 2.6], "600 K": [null, null, null, null], "900 K": [null, null, null, null]}, "third": {"300 K": [null, null, null, null], "600 K": [0.0018, 0.017, 0.17, 1.6], "900 K": [0.0012, 0.012, 0.12, 1.1]}}, "fermi_level_below_the_valence_band_top_eV": {"300 K": [-0.16, -0.1, -0.04, 0.03], "600 K": [-0.39, -0.27, -0.15, -0.02], "900 K": [-0.63, -0.45, -0.27, -0.09]}, "conductivity_mass_in_electron_masses": {"300 K": [8.0, 8.0, 8.1, 8.9], "600 K": [12, 12, 12, 13], "900 K": [15, 15, 15, 16]}, "seebeck_mass_in_electron_masses": {"300 K": [7.1, 7.1, 7.1, 7.0], "600 K": [6.4, 6.4, 6.4, 6.2], "900 K": [5.9, 5.9, 5.9, 5.8]}, "highest_power_factor_over_relaxation_time_1e10_W_per_m_K2_s": {"300 K": 8.7, "600 K": 12, "900 K": 13}, "doping_at_that_power_factor_per_cm3": {"300 K": 1e+21, "600 K": 1e+21, "900 K": 1e+21}, "seebeck_coefficient_at_that_power_factor_microvolt_per_K": {"300 K": 165, "600 K": 230, "900 K": 270}, "gap_of_these_bands_eV": 4.73}, "ground_state": {"method": "r²SCAN", "program": "dft", "energy_above_hull_meV_per_atom": 9, "magnetic_order": "none"}, "notes_on_the_results": {"notes": ["The holes are so heavy that they may hop rather than move in bands, which the calculation assumes.", "The bands are r²SCAN's, corrected by a fit to HSE06's own levels at 36 k-points. Near the edges the fit misses a point that is left out of it by about 5 meV, on average.", "The bands have a gap of 4.73 eV.", "Within 0.3 eV of their top, the valence bands have maxima at Γ (one valley), at the zone-boundary point k = (0, 0, 0.5) (one valley, 0.05 eV lower), at Γ (one valley, 0.17 eV lower), at a point near k = (0.33, 0, −0.19) (2 valleys, 0.22 eV lower) and further off at other points. Here k is in the reciprocal axes of the conventional cell. Valleys with a barrier of under 15 meV between them count as one. Where two bands cross, the interpolation can make the crossing look like a valley.", "The sums count the calculated bands' states within 1.2 eV of the band edges, with BoltzTraP2's limit on the Fermi function's argument (fd._FD_XMAX) set to 60. For the second set, our script finds the mean squared velocity at each energy in bins of 0.005 meV, on up to eight randomly shifted k-meshes.", "BoltzTraP2 interpolated the bands from 263 k-points that symmetry leaves distinct, and misses further points near the edges by about 2 meV. The crystal's lattice planes lie up to 9.4 Å apart, so each k-point near a band edge was put on a line of 12 across the zone, at right angles to those planes. As a check, the sums were repeated with lines of half as many, and with a Fourier series that is smoother from one line to the next, each time with other random shifts. That changes the given tables of Seebeck coefficients and conductivities by 3% or less, with a coefficient's size taken as at least 86 μV/K and at most 500. Any that it changes by over 5%, or doesn't give, is null, as is an axis's coefficient wherever its conductivity is. So is any mass or power factor that rests on one, or itself changes by over 10%, or whose best doping isn't settled.", "The highest power factor is sought among the dopings of 10¹⁷ to 10²¹ per cm³ that give the coefficient the carriers' own sign, and leave the Fermi level within 0.5 eV of the gap. At 300, 600 and 900 K it is still rising at one of those limits.", "The remaining notes are on the crystal's structure and ground state.", "The crystal lies 9 meV per atom above another structure of this formula, a measured one (COD 9009746) in space group P2_1/c."]}, "run_times": {"this_property": ["r²SCAN+SOC single point with band energies, 4 runs (22 atoms, 30 k-points): from 15 s (bands at 6 k-points) to 35 s (bands at 40 k-points) on 16 vCPUs (AMD EPYC), summing to 1.7 min.", "Gaussian-process model of a hybrid's correction to the bands, 3 runs: 1 to 2 s each on 4 vCPUs (AMD EPYC), summing to 5 s.", "HSE06+SOC single point with band energies, 3 runs (22 atoms, 12 k-points, light settings): from 99 s (bands at 9 k-points) to 2.2 min (bands at 12 k-points) on 16 vCPUs (AMD EPYC), summing to 5.6 min.", "r²SCAN+SOC single point with band energies, 3 runs (22 atoms, 30 k-points): from 38 s (bands at 71 k-points) to 52 s (bands at 70 k-points) on 16 vCPUs (Intel Xeon), summing to 2.4 min.", "BoltzTraP2, band interpolation and Boltzmann transport, 3 runs (22 atoms, 21 bands): from 29 s to 45 s (both of those: 263 irreducible k-points) on 4 vCPUs (AMD EPYC), summing to 1.8 min.", "BoltzTraP2, band interpolation and search for valleys (22 atoms, 21 bands, 58 irreducible k-points): 2 s on 4 vCPUs (AMD EPYC).", "Together these used 2.7 vCPU-hours."]}}